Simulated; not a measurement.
{"formula": "Ti3RuRh2", "space_group": "P4/mmm", "property": "orbital make-up of the electronic states", "method": {"name": "r²SCAN, with Löwdin's projections of the states", "program": "our DFT code", "known_error": "In our tests on 61 crystals, our DFT code and VASP agreed within 0.05 eV on a centre and 1 point on a share nine times in ten, but another choice of orbitals often changes a share by 10 to 60% of itself, and typically moves a centre by 0.1 eV, or by 0.3 for an early metal's d and 0.7 for a metal's p."}, "notes": ["Our DFT code projects the states on free atoms' orbitals, made orthogonal by Löwdin's method, and our own script averages over energy, so counts and shares are approximate.", "A shell's centre is the mean energy of the middle 80% of its filled states, over all its element's atoms, and its marks are the means around their 10% and 90% points. Its count includes its share of the bonds, so a formally empty shell has one too.", "Energies are from the Fermi level, and states are counted down to −12 eV, or −17 for Ti 3d. A shell may have gaps between its marks, so its centre is a mean and needn't be a level. Weight in a distant band can pull a mark far out, and the centre too.", "Densities of states are of both spins, and are converged to about 5%, except beside narrow peaks and in dips. Those at the Fermi level are averaged over about 0.1 eV, so beside a steep edge they take in its tail.", "The rest of the states lies in shells that aren't named, such as most elements' outer s, or in no orbital, as between the atoms. Most metals' empty p shells aren't projected on, so their neighbours' counts and shares take in part of that weight."], "values": {"filled_shells": {"Ti 3d": {"electrons_per_atom": 2.7, "centre_eV": -2.97, "lower_mark_eV": -5.0, "upper_mark_eV": -0.5}, "Ru 4d": {"electrons_per_atom": 7.4, "centre_eV": -3.37, "lower_mark_eV": -4.9, "upper_mark_eV": -2.0}, "Rh 4d": {"electrons_per_atom": 8.3, "centre_eV": -3.71, "lower_mark_eV": -5.1, "upper_mark_eV": -1.9}}, "states_at_the_fermi_level_per_eV_per_atom": 0.92, "mean_states_per_eV_per_atom_in_ranges_from_the_fermi_level": {"−1.5 to 0 eV": 0.39, "−0.3 to 0 eV": 0.7, "0 to 0.3 eV": 1.3, "0 to 1.5 eV": 1.78}, "shares_at_the_fermi_level_percent": {"Ti 3d": 56, "Rh 4d": 28, "Ru 4d": 6, "the rest": 9}, "states_at_the_fermi_level_per_eV_per_atom_of_its_element": {"Ti 3d": 1.04, "Ru 4d": 0.34, "Rh 4d": 0.78}}, "structure": {"cell": {"a": 3.107, "c": 9.088}, "sites": [["Ti", "1a", 0, 0, 0], ["Ti", "2g", 0, 0, 0.3356], ["Ru", "1d", 0.5, 0.5, 0.5], ["Rh", "2h", 0.5, 0.5, 0.1651]], "relaxed_in": "r²SCAN", "starting_structure": "a calculated one from the Alexandria database"}, "ground_state": {"method": "r²SCAN", "program": "our DFT code", "energy_above_hull_meV_per_atom": 26, "magnetic_order": "none"}, "notes_on_the_results": {"notes": ["Within 1.5 eV of the Fermi level the density of states, per eV and atom and averaged over about 0.1 eV, is highest (2.13) at +1.10 eV. Within 1.5 eV of the Fermi level it is lowest (0.23) at −0.90 eV."]}, "run_times": {"this_property": ["Our DFT code, r²SCAN single point with density of states (6 atoms, 484 k-points, 3,528-point k-mesh for the density of states): 29 s on 4 vCPUs (AMD EPYC)."]}}